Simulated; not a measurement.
{"formula": "Ba6SbAs2P", "space_group": "P2_1/c", "property": "Mössbauer parameters", "of": {"nucleus": "121Sb"}, "method": {"name": "r²SCAN+rVV10", "program": "dft", "known_error": "In our tests its isomer shifts missed 16 measured ones by 0.5 mm/s on average, and its quadrupole couplings missed 83 measured ones of various elements, three of them Sb's, by 10% in the median."}, "notes": ["The parameters are for atoms at rest. Velocities are for the γ ray of 37.13 keV. The coupling is eQVzz, for the ground level's tabulated quadrupole moment Q of −543 mb (Stone, IAEA, INDC(NDS)-0833, 2021).", "The isomer shift is against InSb, from the density at the nucleus by a straight line that is fitted to the measured shifts of 16 sites. In our tests that line put InSb itself at +0.47 mm/s, and not at zero. How well it ranks similar crystals hasn't been tested.", "Spin–orbit coupling is left out, which can move the gradients at and beside Sb. In our tests it moved some heavy elements' by next to nothing, and Bi's in Bi₂Se₃ by over half.", "The remaining notes are on the crystal's structure and ground state.", "Without spin–orbit coupling, a narrow gap in r²SCAN+rVV10 of a compound of Sb, Te, Hg or Tl can be too wide as well as too narrow."], "values": {"sites": {"Sb": {"isomer_shift_mm_per_s": 0.94, "quadrupole_coupling_mm_per_s": -5.71, "Vzz_1e21_V_per_m2": 13.0, "asymmetry": 0.6, "Vzz_axis": "at 72° to its shortest bond (to Ba)"}}}, "structure": {"cell": {"a": 8.301, "b": 8.781, "c": 13.963, "beta": 123.76}, "sites": [["Ba", "4e", 0.1312, 0.1635, 0.4525], ["Ba", "4e", 0.2125, 0.7028, 0.3936], ["Ba", "4e", 0.4184, 0.1034, 0.2604], ["Sb", "2a", 0, 0, 0], ["As", "4e", 0.2086, 0.0659, 0.7257], ["P", "2d", 0.5, 0, 0.5]], "relaxed_in": "r²SCAN+rVV10", "starting_structure": "a calculated one from the Alexandria database"}, "ground_state": {"method": "r²SCAN+rVV10", "program": "dft", "energy_above_hull_meV_per_atom": 97, "magnetic_order": "none"}, "notes_on_the_results": {"notes": ["By Löwdin's projections, Sb's valence shell holds 1.51 s and 4.00 p electrons, of which the p orbital along the axis of Vzz holds 1.31 electrons, and the two across it 1.35 each on average. These counts move charge from anions to cations, so they compare only between sites with like neighbours, and to about 0.03 electron. In our tests an imbalance of under 0.2 electron followed the gradient poorly. In a few test crystals an s electron was worth about −19 mm/s of shift, and a p electron +1."]}, "run_times": {"this_property": ["r²SCAN+rVV10 single point with electric field gradients (20 atoms, 54 k-points): 23 s on 16 vCPUs (AMD EPYC).", "r²SCAN+rVV10 single point (20 atoms, 54 k-points): 34 s on 16 vCPUs (AMD EPYC).", "Together these used 15 vCPU-minutes."]}}